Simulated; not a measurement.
{"material": "amorphous SiO₂/largely crystalline HfO₂ with an oxide layer of W", "family": "dipole layers between amorphous silica and largely crystalline hafnia", "design": {"dopant": "W", "codopant": null, "share": 50}, "added_cations_1e14_per_cm2": {"W": 7.26}, "method": "Learned potentials made this structure. NEP89 quenched the two films, and PET-MAD relaxed them, and then, with every mass set to 25 u, melted the middle of the stack at 5000 K, held it at 3200 K for 4.5 ps, cooled it to 1400 K in 9 ps and then to 100 K, and relaxed it. r²SCAN at 500 eV (PAW, Γ point, dipole correction) then relaxed it for up to 12 steps, towards 0.12 eV/Å. Atoms tagged 0 stayed where the potentials put them, and those tagged 2 moved as one body. The undoped stacks' and crystalline oxides' values were calculated beforehand in the DFT code, with the same PAW files. A threshold shift is the vacuum step of a blank, which is the same stack with a layer of HfO₂, less this stack's.", "check_against_measurements": "This method missed its check: for six elements, differences between mean shifts were 0.32 V off, where 0.25 was allowed and predicting no change gives 0.44. That supports a large change's direction, and not its size. The other quantities are unchecked. No measured shift was compared for W.", "limits": "There is no silicon channel, gate metal or fixed charge, and the layer was put at the interface by hand. The potentials have no explicit long-range electrostatics. PET-MAD's energies favour large dipoles more than r²SCAN's do, so it probably exaggerates differences between layers. The slab's free faces can set its gap. The melt's height is fixed by an assumed volume for each oxide, which the added thickness mostly repeats.", "note": "This is one small glass. Its step scatters from glass to glass by 0.6 to 1.2 V, depending on the layer, so only the mean of many is a prediction. A state's shares are as the DFT code divides it among the atoms, and another division would give other shares.", "zero_of_the_shifts": "The blank only adds HfO₂ to HfO₂, which should shift nothing, yet its vacuum step lies 0.26 ± 0.05 V from that of the stack with no layer, for an unknown cause. So the zero of these shifts is unsure by about that much, and those from the blank were mostly more negative than the measured ones. This layer's mean shift is negative from the blank and positive from the stack with no layer, so the calculation doesn't show which way it moves a threshold.", "threshold_shift_of_all_cells_V": {"mean": -0.239, "standard_error": 0.08, "cells": 127, "mean_from_the_stack_with_no_layer": 0.022}, "r2SCAN": {"vacuum_step_hafnia_less_silica_eV": -0.99, "slab_gap_eV": 2.604, "highest_filled_state_shares": {"Si": 0.0, "O": 0.95, "Hf": 0.04, "W": 0.02}, "lowest_empty_state_shares": {"Si": 0.03, "O": 0.37, "Hf": 0.0, "W": 0.6}, "threshold_shift_V": -0.788, "largest_force_left_eV_per_angstrom": 1.273, "dopants": {"W": {"effective_coordination_number": 4.49, "oxygen_bond_angstrom": 1.827, "share_of_its_oxygens_on_Si": 0.24, "share_of_its_oxygens_on_Hf": 0.44}}, "Si_O_Si_bridges": 44, "oxygens_on_one_Si": 8, "O_O_bonds": 0}, "structure_from_the_learned_potentials": {"cell_angstrom": [10.5, 10.5, 31.0], "elements": "Si O O Si O O O O O O O O O O Si O O O O Si O Si O Si O O O Si O O Si O Si Si O O O O O Si O O Si Si Si Si Si O O O O O O Si Si O O O Si Si Si Si O O O O O O Si Si O O O O O Hf O O Hf Hf O O O Hf Hf O Hf O Hf O O Hf O O O O O O O O O O Hf Hf O Hf O Hf Hf Hf O O Hf O O O O O O O O Hf O O O O O O Hf O O Hf O Hf Hf O Hf O Hf Hf Hf O O O O W W O O O W W O O O O W O O O O O W O O O O W O O W O O O O O", "tags": "01100000110010110111111101010010011001101110101111100110110000110000011012222112121222122211122222122121112111112111221112112121122211112221212211111111111111111111111111111111", "positions_angstrom": [[5.218, 5.362, 8.136], [0.342, 5.634, 11.69], [7.967, 3.793, 9.469], [4.324, 3.213, 6.247], [1.137, 1.319, 6.063], [6.629, 0.207, 6.265], [0.399, 10.289, 8.217], [4.559, 6.758, 7.577], [2.318, 4.315, 10.529], [2.519, 0.944, 12.54], [2.836, 3.386, 5.605], [2.194, 7.564, 6.793], [0.59, 7.982, 10.17], [7.838, 1.337, 8.382], [1.479, 3.247, 9.525], [9.133, 6.176, 9.979], [4.456, 1.588, 6.376], [9.056, 9.473, 9.868], [1.064, 1.826, 15.009], [7.543, 3.56, 14.203], [5.469, 5.746, 9.722], [4.626, 9.589, 9.503], [3.993, 10.485, 10.65], [6.652, 1.221, 12.182], [0.028, 6.51, 5.644], [0.154, 10.43, 11.661], [10.154, 7.907, 7.798], [10.149, 6.925, 11.0], [5.563, 3.87, 5.371], [4.366, 4.037, 7.669], [1.155, 1.214, 11.709], [4.326, 9.26, 6.424], [7.028, 4.199, 6.073], [9.246, 4.772, 9.194], [9.406, 7.694, 12.239], [3.38, 8.829, 8.789], [7.637, 2.713, 6.281], [5.661, 8.428, 10.046], [5.254, 0.615, 12.759], [1.472, 2.885, 6.341], [2.536, 6.45, 12.439], [9.1, 1.594, 10.508], [3.64, 7.469, 13.056], [0.607, 7.782, 6.474], [1.845, 5.091, 11.928], [0.201, 0.11, 6.595], [9.126, 0.069, 11.079], [5.667, 1.412, 16.949], [9.106, 3.163, 14.507], [7.065, 2.478, 13.116], [3.428, 9.051, 12.761], [1.792, 2.91, 7.933], [9.182, 0.542, 6.284], [5.786, 6.961, 10.805], [7.819, 2.2, 9.732], [9.522, 5.233, 7.694], [6.525, 1.852, 10.669], [1.557, 1.808, 10.263], [10.381, 8.952, 9.03], [7.81, 1.194, 6.781], [5.103, 0.162, 6.817], [3.623, 8.076, 7.363], [10.499, 3.852, 9.594], [7.636, 5.112, 13.679], [5.194, 0.178, 8.425], [0.514, 9.245, 5.76], [6.644, 5.122, 7.368], [0.252, 3.848, 5.868], [9.777, 5.136, 6.107], [3.822, 0.014, 12.244], [0.208, 2.305, 12.483], [8.309, 4.967, 5.385], [0.276, 1.912, 18.491], [5.46, 8.429, 23.805], [5.461, 5.71, 23.62], [1.963, 6.965, 25.202], [1.962, 5.711, 23.62], [6.867, 6.41, 19.86], [8.754, 5.847, 21.529], [5.458, 1.709, 25.193], [7.138, 7.181, 22.027], [3.708, 0.416, 25.558], [2.788, 1.48, 19.49], [7.209, 9.547, 24.09], [0.21, 4.302, 24.108], [1.957, 3.184, 23.811], [3.422, 8.325, 20.202], [7.206, 2.857, 25.628], [8.956, 1.71, 25.196], [8.959, 3.188, 23.815], [0.151, 4.899, 21.872], [1.72, 0.797, 17.913], [4.508, 6.675, 19.369], [7.209, 8.111, 25.624], [1.953, 0.461, 23.607], [8.964, 5.716, 23.626], [8.956, 0.462, 23.607], [1.962, 8.432, 23.804], [9.071, 9.762, 19.911], [0.207, 2.856, 25.629], [5.458, 0.459, 23.606], [2.726, 5.749, 16.874], [3.709, 4.299, 24.1], [2.01, 0.634, 21.423], [3.784, 4.519, 21.917], [5.491, 5.943, 21.444], [3.711, 8.113, 25.623], [2.057, 5.646, 21.481], [3.863, 3.096, 20.196], [10.488, 3.27, 19.886], [0.515, 9.69, 17.6], [3.741, 7.029, 21.717], [5.46, 6.963, 25.203], [2.264, 2.823, 17.041], [1.555, 7.241, 20.361], [0.395, 1.913, 21.392], [7.206, 0.415, 25.563], [3.713, 5.668, 25.575], [1.336, 8.038, 15.604], [5.723, 1.777, 20.015], [2.666, 8.067, 18.126], [3.71, 9.548, 24.086], [7.177, 4.497, 22.007], [7.238, 3.098, 18.464], [7.21, 5.668, 25.58], [5.632, 4.204, 20.267], [8.96, 8.434, 23.812], [0.266, 9.893, 21.984], [9.144, 0.56, 21.497], [5.46, 3.184, 23.809], [0.218, 5.669, 25.583], [1.956, 1.709, 25.195], [3.767, 1.772, 21.758], [5.405, 0.401, 21.473], [7.47, 8.436, 20.339], [5.41, 9.203, 20.215], [0.211, 9.55, 24.088], [0.205, 0.415, 25.564], [8.962, 6.966, 25.209], [0.174, 8.555, 19.34], [7.209, 4.302, 24.105], [1.827, 9.803, 19.813], [3.707, 2.857, 25.624], [0.214, 8.112, 25.622], [6.401, 5.425, 17.256], [10.071, 8.278, 16.089], [0.426, 3.122, 14.131], [1.821, 4.069, 13.203], [9.252, 7.105, 14.846], [0.351, 4.705, 18.297], [5.959, 3.068, 17.228], [3.121, 8.208, 16.39], [4.863, 6.986, 12.12], [3.587, 9.741, 21.871], [7.198, 6.702, 11.573], [2.027, 4.065, 20.139], [1.561, 4.457, 17.014], [3.095, 9.965, 16.37], [7.155, 8.199, 18.236], [9.251, 9.707, 15.638], [9.804, 7.524, 17.718], [7.161, 1.945, 21.972], [5.96, 6.848, 18.156], [7.307, 9.908, 21.869], [6.582, 3.529, 15.477], [8.71, 4.347, 20.146], [6.905, 8.002, 13.918], [8.024, 6.91, 13.298], [0.623, 4.542, 15.452], [4.475, 3.55, 18.11], [7.183, 3.059, 20.534], [9.329, 7.371, 20.45], [8.721, 1.985, 20.101], [7.83, 0.057, 12.091], [3.696, 7.421, 14.667], [4.881, 7.763, 16.92]]}, "structure_after_r2SCAN": {"cell_angstrom": [10.5, 10.5, 31.0], "elements": "Si O O Si O O O O O O O O O O Si O O O O Si O Si O Si O O O Si O O Si O Si Si O O O O O Si O O Si Si Si Si Si O O O O O O Si Si O O O Si Si Si Si O O O O O O Si Si O O O O O Hf O O Hf Hf O O O Hf Hf O Hf O Hf O O Hf O O O O O O O O O O Hf Hf O Hf O Hf Hf Hf O O Hf O O O O O O O O Hf O O O O O O Hf O O Hf O Hf Hf O Hf O Hf Hf Hf O O O O W W O O O W W O O O O W O O O O O W O O O O W O O W O O O O O", "tags": "01100000110010110111111101010010011001101110101111100110110000110000011012222112121222122211122222122121112111112111221112112121122211112221212211111111111111111111111111111111", "positions_angstrom": [[5.218, 5.362, 8.136], [0.497, 5.665, 11.716], [7.996, 3.78, 9.48], [4.324, 3.213, 6.247], [1.137, 1.319, 6.063], [6.629, 0.207, 6.265], [0.399, 10.289, 8.217], [4.559, 6.758, 7.577], [2.382, 4.249, 10.468], [2.625, 0.931, 12.434], [2.836, 3.386, 5.605], [2.194, 7.564, 6.793], [0.661, 7.998, 10.135], [7.838, 1.337, 8.382], [1.506, 3.194, 9.515], [9.25, 6.13, 9.993], [4.456, 1.588, 6.376], [9.077, 9.459, 9.885], [1.218, 1.63, 14.75], [7.757, 3.483, 14.149], [5.494, 5.719, 9.716], [4.714, 9.512, 9.455], [4.197, 10.246, 10.749], [6.707, 1.186, 12.188], [0.028, 6.51, 5.644], [0.197, 10.448, 11.668], [10.154, 7.907, 7.798], [10.276, 6.906, 10.975], [5.563, 3.87, 5.371], [4.366, 4.037, 7.669], [1.238, 1.203, 11.652], [4.326, 9.26, 6.424], [7.028, 4.199, 6.073], [9.292, 4.733, 9.194], [9.469, 7.678, 12.167], [3.38, 8.829, 8.789], [7.637, 2.713, 6.281], [5.858, 8.367, 9.757], [5.317, 0.616, 12.819], [1.472, 2.885, 6.341], [2.816, 6.397, 12.188], [9.119, 1.577, 10.505], [3.783, 7.465, 12.925], [0.607, 7.782, 6.474], [1.992, 5.057, 11.862], [0.201, 0.11, 6.595], [9.169, 0.062, 11.089], [6.386, 0.938, 16.956], [9.348, 3.205, 14.415], [7.242, 2.444, 13.048], [3.416, 9.057, 12.944], [1.792, 2.91, 7.933], [9.182, 0.542, 6.284], [5.93, 6.996, 10.674], [7.83, 2.184, 9.741], [9.522, 5.233, 7.694], [6.542, 1.807, 10.673], [1.621, 1.723, 10.173], [10.381, 8.952, 9.03], [7.81, 1.194, 6.781], [5.103, 0.162, 6.817], [3.623, 8.076, 7.363], [10.529, 3.804, 9.602], [7.693, 5.043, 13.659], [5.194, 0.178, 8.425], [0.514, 9.245, 5.76], [6.644, 5.122, 7.368], [0.252, 3.848, 5.868], [9.777, 5.136, 6.107], [3.911, -0.048, 12.302], [0.379, 2.402, 12.344], [8.309, 4.967, 5.385], [0.982, 1.751, 18.247], [6.33, 8.006, 23.746], [6.331, 5.287, 23.561], [2.833, 6.541, 25.143], [2.832, 5.288, 23.561], [7.299, 6.184, 19.673], [9.677, 5.43, 21.444], [6.328, 1.286, 25.134], [8.058, 6.71, 21.864], [4.578, -0.007, 25.499], [3.41, 1.124, 19.453], [8.079, 9.123, 24.031], [1.08, 3.878, 24.049], [2.827, 2.761, 23.752], [4.246, 7.928, 20.251], [8.077, 2.433, 25.569], [9.827, 1.286, 25.137], [9.83, 2.764, 23.756], [1.013, 4.498, 21.823], [2.387, 0.481, 17.797], [4.96, 6.489, 18.98], [8.079, 7.687, 25.565], [2.823, 0.037, 23.548], [9.834, 5.292, 23.567], [9.827, 0.039, 23.548], [2.832, 8.008, 23.745], [9.92, 9.287, 19.854], [1.078, 2.432, 25.57], [6.328, 0.035, 23.547], [3.58, 4.999, 16.473], [4.58, 3.876, 24.041], [2.805, 0.159, 21.337], [4.649, 4.084, 21.882], [6.384, 5.464, 21.448], [4.582, 7.689, 25.564], [2.921, 5.224, 21.423], [4.656, 2.65, 20.192], [11.329, 2.889, 19.79], [1.132, 9.466, 17.621], [4.664, 6.568, 21.646], [6.331, 6.539, 25.144], [3.001, 2.224, 16.707], [2.421, 6.788, 20.266], [1.186, 1.437, 21.236], [8.077, -0.009, 25.504], [4.583, 5.244, 25.516], [1.703, 7.975, 15.244], [6.527, 1.351, 19.938], [2.757, 7.406, 17.6], [4.581, 9.124, 24.027], [8.078, 4.072, 21.924], [7.938, 2.762, 18.341], [8.081, 5.244, 25.521], [6.449, 3.797, 20.221], [9.831, 8.01, 23.753], [1.124, 9.481, 21.955], [9.973, 0.094, 21.386], [6.33, 2.76, 23.75], [1.088, 5.245, 25.524], [2.827, 1.286, 25.136], [4.586, 1.292, 21.684], [6.253, -0.015, 21.41], [8.267, 8.016, 20.178], [6.212, 8.843, 20.156], [1.082, 9.126, 24.029], [1.075, -0.009, 25.504], [9.833, 6.543, 25.15], [1.023, 8.031, 19.054], [8.08, 3.878, 24.046], [2.729, 9.267, 19.721], [4.578, 2.433, 25.565], [1.085, 7.689, 25.563], [6.984, 5.294, 17.076], [10.474, 7.971, 15.848], [0.66, 3.066, 14.068], [2.03, 4.09, 13.173], [9.509, 6.895, 14.655], [1.459, 4.392, 18.344], [6.563, 2.606, 17.218], [3.56, 7.938, 16.16], [5.026, 7.35, 11.935], [4.431, 9.303, 21.861], [7.267, 6.62, 11.521], [2.847, 3.6, 20.216], [2.333, 3.896, 16.874], [3.572, 9.686, 16.323], [7.775, 7.987, 18.076], [9.671, 9.467, 15.686], [10.421, 7.19, 17.476], [7.974, 1.526, 21.885], [6.501, 6.7, 17.948], [8.149, 9.455, 21.782], [6.914, 3.229, 15.476], [9.54, 3.957, 20.027], [7.081, 7.898, 13.92], [8.143, 6.808, 13.217], [1.082, 4.173, 15.578], [5.092, 3.079, 18.13], [8.018, 2.63, 20.443], [10.113, 6.855, 20.177], [9.508, 1.547, 19.976], [7.87, 0.009, 12.087], [4.008, 7.099, 14.477], [5.316, 7.607, 16.707]]}, "run_times": ["melt and quench of 2 cells with the learned potential PET-MAD, 64 runs (176 atoms): 2,266 to 5,828 s each on 4 vCPUs (AMD EPYC, Intel Xeon).", "r²SCAN relaxation, 126 runs (176 atoms): 113 to 816 s each on 16 vCPUs (AMD EPYC, Intel Xeon).", "HSE06 single point, 4 runs (176 atoms): 574 to 992 s each on 16 vCPUs (AMD EPYC, Intel Xeon).", "r²SCAN relaxation (176 atoms): 554 s on 16 vCPUs (AMD EPYC)."]}